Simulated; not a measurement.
{"material": "amorphous SiO₂/largely crystalline HfO₂ with an oxide layer of 50% Ge and 50% Lu, at 10.9×10¹⁴ cations/cm²", "family": "thinner and thicker dipole layers between amorphous silica and largely crystalline hafnia", "design": {"dopant": "Ge", "codopant": "Lu", "share": 50, "cations": 12}, "added_cations_1e14_per_cm2": {"Ge": 5.44, "Lu": 5.44}, "method": "Learned potentials made this structure. NEP89 quenched the two films, and PET-MAD relaxed them, and then, with every mass set to 25 u, melted the middle of the stack at 5000 K, held it at 3200 K for 4.5 ps, cooled it to 1400 K in 9 ps and then to 100 K, and relaxed it. r²SCAN at 500 eV (PAW, Γ point, dipole correction) then relaxed it for up to 12 steps, towards 0.12 eV/Å. Atoms tagged 0 stayed where the potentials put them, and those tagged 2 moved as one body. The undoped stacks' and crystalline oxides' values were calculated beforehand in the DFT code, with the same PAW files. A threshold shift is the vacuum step of a blank, which is the same stack with a layer of HfO₂, less this stack's. The blank's layer has as many cations as this one. What HSE06 adds to the blank is taken from a blank with eight. No cell was tested for whether bonds still join the silica to the hafnia.", "check_against_measurements": "At this dose the method failed its check. With La, Al and Y, mean shifts from the blank were 0.37 V off, where predicting no shift gives 0.29, though the three came out in the measured order. From the stack with no layer, which wasn't the check's zero, they were 0.20 V off. The measured values were interpolated or scaled from other doses, and the other elements and quantities are unchecked at this one. No measured shift was compared for Ge. No measured shift was compared for Lu.", "limits": "There is no silicon channel, gate metal or fixed charge, and the layer was put at the interface by hand. The potentials have no explicit long-range electrostatics. PET-MAD's energies favour large dipoles more than r²SCAN's do, so it probably exaggerates differences between layers. The slab's free faces can set its gap. The melt's height is fixed by an assumed volume for each oxide, which the added thickness mostly repeats.", "note": "This is one small glass. Its step scatters from glass to glass by 0.6 to 1.2 V, depending on the layer, so only the mean of many is a prediction. A state's shares are as the DFT code divides it among the atoms, and another division would give other shares.", "zero_of_the_shifts": "The blank only adds HfO₂ to HfO₂, which should shift nothing, yet its vacuum step lies 0.41 ± 0.05 V from that of the stack with no layer, for an unknown cause. So the zero of these shifts is unsure by about that much, and those from the blank were mostly more negative than the measured ones. This layer's mean shift is negative from the blank and positive from the stack with no layer, so the calculation doesn't show which way it moves a threshold.", "threshold_shift_of_all_cells_V": {"mean": -0.181, "standard_error": 0.082, "cells": 127, "mean_from_the_stack_with_no_layer": 0.219}, "r2SCAN": {"vacuum_step_hafnia_less_silica_eV": -2.717, "slab_gap_eV": 3.383, "highest_filled_state_shares": {"O": 0.91, "Si": 0.04, "Hf": 0.0, "Ge": 0.0, "Lu": 0.05}, "lowest_empty_state_shares": {"O": 0.4, "Si": 0.0, "Hf": 0.6, "Ge": 0.0, "Lu": 0.0}, "threshold_shift_V": 1.688, "largest_force_left_eV_per_angstrom": 0.12, "dopants": {"Ge": {"effective_coordination_number": 4.15, "oxygen_bond_angstrom": 1.783, "share_of_its_oxygens_on_Si": 0.25, "share_of_its_oxygens_on_Hf": 0.46}, "Lu": {"effective_coordination_number": 4.46, "oxygen_bond_angstrom": 2.167, "share_of_its_oxygens_on_Si": 0.46, "share_of_its_oxygens_on_Hf": 0.35}}, "Si_O_Si_bridges": 41, "oxygens_on_one_Si": 14, "O_O_bonds": 0}, "structure_from_the_learned_potentials": {"cell_angstrom": [10.5, 10.5, 31.0], "elements": "O Si O Si O O Si Si O Si O Si O O O O Si O O O O Si Si O O O Si O O O O O Si O O O O Si O O O O Si O O Si Si Si O O O Si O O Si O O O O O O Si Si O O O O O Si Si Si Si O Hf O O Hf O O O Hf Hf O O O Hf O Hf O Hf O O Hf O O O O Hf O O O O O Hf Hf O O Hf Hf O O Hf Hf O Hf O O Hf O O O O O O O O Hf O Hf O Hf O O O O O O Hf O O O Hf Hf Hf O O O O Ge O O Ge Lu O O O Ge O O Lu O O O Ge O Ge O Lu O Lu O O Lu Lu O Ge O", "tags": "001110000111110001010111100110010101011101101011111100110110000000000011112222222112121111212222121111112121222222222121111222211122121211112111111111111111111111111111111111111", "positions_angstrom": [[10.264, 2.8, 5.691], [2.263, 7.018, 7.235], [5.583, 5.078, 12.676], [7.642, 10.476, 12.323], [3.538, 6.996, 11.177], [3.798, 2.827, 8.48], [10.419, 5.594, 7.731], [8.931, 3.667, 6.2], [3.517, 6.931, 6.232], [3.854, 8.48, 14.88], [4.991, 1.45, 10.352], [3.737, 2.44, 10.028], [9.24, 7.039, 10.974], [4.489, 9.472, 10.891], [2.628, 7.058, 8.816], [5.298, 7.05, 8.056], [6.586, 6.3, 8.648], [8.546, 1.318, 12.412], [7.691, 7.498, 8.713], [8.652, 2.619, 17.034], [1.378, 5.684, 7.052], [1.478, 1.518, 11.571], [4.518, 8.104, 11.775], [9.002, 2.356, 10.062], [0.544, 0.214, 11.302], [4.754, 1.205, 6.539], [3.985, 2.627, 6.876], [6.992, 10.334, 10.853], [2.061, 5.431, 16.313], [5.816, 10.239, 8.509], [1.142, 0.468, 6.321], [4.14, 10.085, 14.882], [9.658, 3.0, 8.761], [1.798, 2.827, 15.777], [2.437, 2.69, 6.327], [3.764, 3.672, 11.007], [10.167, 6.987, 8.507], [8.911, 7.586, 12.488], [2.332, 1.639, 10.216], [6.03, 7.607, 11.716], [7.506, 3.908, 5.413], [1.313, 8.317, 10.744], [5.558, 10.466, 10.123], [3.308, 9.922, 7.631], [10.305, 4.418, 15.303], [5.055, 7.336, 6.469], [0.496, 9.578, 10.165], [9.089, 7.686, 9.485], [6.616, 5.691, 10.201], [6.453, 0.061, 13.415], [9.439, 9.224, 9.804], [2.144, 6.957, 10.364], [1.452, 8.335, 6.727], [1.031, 9.946, 8.728], [6.529, 6.043, 11.847], [1.947, 4.572, 13.753], [5.306, 8.948, 6.245], [1.319, 5.698, 10.87], [8.836, 4.051, 12.15], [5.923, 6.235, 5.603], [10.247, 4.506, 8.913], [1.723, 9.815, 7.306], [6.281, 4.722, 6.174], [6.855, 5.044, 7.664], [4.933, 3.802, 6.246], [8.547, 2.899, 7.582], [9.44, 5.187, 6.509], [0.447, 2.175, 8.176], [0.943, 2.064, 6.606], [4.836, 10.209, 7.204], [1.463, 4.364, 15.301], [9.195, 2.596, 11.655], [0.47, 2.642, 21.712], [0.762, 9.199, 20.043], [0.612, 6.448, 25.523], [0.606, 8.89, 25.585], [9.361, 2.502, 25.162], [2.357, 6.497, 23.565], [4.107, 6.447, 25.522], [2.358, 1.25, 23.581], [2.357, 7.743, 25.154], [4.28, 4.3, 19.738], [0.899, 7.959, 18.475], [9.358, 9.222, 23.772], [7.742, 0.375, 18.512], [5.86, 2.502, 25.162], [4.073, 2.765, 21.272], [5.763, 1.545, 21.382], [0.867, 10.132, 14.286], [2.271, 6.53, 21.481], [5.855, 6.501, 23.564], [0.468, 3.864, 18.042], [0.611, 5.085, 24.046], [2.358, 3.968, 23.765], [7.609, 8.89, 25.587], [0.609, 3.647, 25.581], [7.478, 0.108, 21.719], [9.358, 7.746, 25.155], [6.943, 8.063, 18.117], [0.546, 7.814, 21.483], [7.673, 7.881, 21.675], [8.626, 5.434, 17.357], [1.898, 2.518, 19.759], [9.321, 6.729, 21.41], [4.108, 10.337, 24.063], [0.716, 0.104, 21.94], [9.361, 6.498, 23.568], [0.551, 4.009, 20.183], [7.61, 10.338, 24.065], [5.86, 3.973, 23.768], [7.61, 1.205, 25.54], [2.359, 2.5, 25.163], [0.608, 10.337, 24.063], [9.362, 3.968, 23.763], [7.612, 5.084, 24.044], [0.612, 1.203, 25.539], [4.107, 8.888, 25.583], [9.385, 1.348, 21.506], [4.11, 1.202, 25.538], [6.08, 5.342, 19.986], [4.151, 5.672, 21.819], [0.584, 5.322, 21.9], [9.327, 5.198, 20.026], [5.86, 9.226, 23.775], [7.612, 3.647, 25.577], [5.859, 1.254, 23.581], [5.858, 7.744, 25.154], [5.38, 0.288, 19.761], [7.55, 9.363, 20.029], [9.209, 2.56, 19.721], [4.108, 5.084, 24.046], [2.358, 9.223, 23.772], [7.633, 5.336, 21.942], [9.36, 1.249, 23.582], [6.26, 0.941, 16.191], [7.607, 6.45, 25.518], [4.093, 0.117, 21.889], [2.318, 1.416, 21.43], [9.097, 8.013, 19.703], [3.238, 0.933, 17.017], [4.108, 3.645, 25.579], [7.64, 4.002, 20.309], [1.968, 2.198, 17.762], [6.004, 6.7, 21.505], [2.278, 8.106, 15.298], [8.519, 9.137, 12.654], [6.077, 2.824, 19.615], [3.864, 3.227, 18.157], [9.138, 1.397, 18.242], [2.446, 1.645, 12.825], [9.57, 10.391, 20.117], [9.598, 4.1, 16.911], [5.205, 1.438, 17.895], [4.53, 2.171, 14.27], [2.464, 10.496, 19.893], [4.33, 6.283, 18.335], [4.068, 9.49, 20.137], [0.361, 2.714, 11.843], [4.097, 8.108, 13.353], [2.437, 0.979, 14.797], [7.841, 6.43, 12.848], [10.342, 7.35, 13.34], [4.65, 7.706, 16.084], [0.529, 8.51, 14.657], [7.584, 2.63, 21.74], [5.263, 7.706, 17.842], [4.097, 8.955, 18.332], [2.497, 7.107, 17.371], [9.993, 8.114, 15.947], [9.1, 7.411, 17.648], [0.288, 0.954, 17.867], [2.913, 8.193, 20.669], [0.204, 5.045, 12.431], [3.962, 3.825, 12.99], [2.311, 5.167, 19.947], [5.524, 0.811, 14.673], [5.56, 8.416, 20.52]]}, "structure_after_r2SCAN": {"cell_angstrom": [10.5, 10.5, 31.0], "elements": "O Si O Si O O Si Si O Si O Si O O O O Si O O O O Si Si O O O Si O O O O O Si O O O O Si O O O O Si O O Si Si Si O O O Si O O Si O O O O O O Si Si O O O O O Si Si Si Si O Hf O O Hf O O O Hf Hf O O O Hf O Hf O Hf O O Hf O O O O Hf O O O O O Hf Hf O O Hf Hf O O Hf Hf O Hf O O Hf O O O O O O O O Hf O Hf O Hf O O O O O O Hf O O O Hf Hf Hf O O O O Ge O O Ge Lu O O O Ge O O Lu O O O Ge O Ge O Lu O Lu O O Lu Lu O Ge O", "tags": "001110000111110001010111100110010101011101101011111100110110000000000011112222222112121111212222121111112121222222222121111222211122121211112111111111111111111111111111111111111", "positions_angstrom": [[10.264, 2.8, 5.691], [2.263, 7.018, 7.235], [5.577, 5.14, 12.697], [7.592, 10.541, 12.304], [3.551, 6.996, 11.169], [3.798, 2.827, 8.48], [10.419, 5.594, 7.731], [8.931, 3.667, 6.2], [3.517, 6.931, 6.232], [3.758, 8.63, 14.784], [4.968, 1.474, 10.369], [3.735, 2.48, 10.026], [9.218, 7.055, 10.976], [4.48, 9.49, 10.846], [2.628, 7.058, 8.816], [5.298, 7.05, 8.056], [6.586, 6.3, 8.648], [8.494, 1.376, 12.423], [7.691, 7.498, 8.713], [8.341, 2.938, 16.857], [1.378, 5.684, 7.052], [1.427, 1.611, 11.537], [4.521, 8.133, 11.728], [8.972, 2.337, 10.037], [0.551, 0.261, 11.29], [4.754, 1.205, 6.539], [3.985, 2.627, 6.876], [6.982, 10.376, 10.829], [1.787, 5.649, 16.247], [5.816, 10.239, 8.509], [1.142, 0.468, 6.321], [4.012, 10.237, 14.779], [9.658, 3.0, 8.761], [1.617, 3.023, 15.718], [2.437, 2.69, 6.327], [3.79, 3.753, 10.953], [10.167, 6.987, 8.507], [8.868, 7.662, 12.466], [2.307, 1.722, 10.205], [6.036, 7.641, 11.706], [7.506, 3.908, 5.413], [1.34, 8.35, 10.761], [5.544, 10.5, 10.104], [3.308, 9.922, 7.631], [10.131, 4.579, 15.118], [5.055, 7.336, 6.469], [0.508, 9.6, 10.171], [9.091, 7.7, 9.471], [6.618, 5.708, 10.208], [6.371, 0.131, 13.371], [9.451, 9.229, 9.825], [2.15, 6.978, 10.36], [1.452, 8.335, 6.727], [1.031, 9.946, 8.728], [6.534, 6.073, 11.844], [1.836, 4.741, 13.692], [5.306, 8.948, 6.245], [1.308, 5.728, 10.852], [8.718, 4.094, 12.064], [5.923, 6.235, 5.603], [10.247, 4.506, 8.913], [1.723, 9.815, 7.306], [6.281, 4.722, 6.174], [6.855, 5.044, 7.664], [4.933, 3.802, 6.246], [8.547, 2.899, 7.582], [9.44, 5.187, 6.509], [0.447, 2.175, 8.176], [0.943, 2.064, 6.606], [4.836, 10.209, 7.204], [1.292, 4.553, 15.208], [9.123, 2.636, 11.62], [0.119, 2.935, 21.53], [0.422, 9.487, 19.926], [0.258, 6.778, 25.367], [0.253, 9.22, 25.429], [9.008, 2.832, 25.006], [2.004, 6.827, 23.408], [3.753, 6.777, 25.366], [2.005, 1.58, 23.424], [2.004, 8.073, 24.998], [3.907, 4.595, 19.544], [0.567, 8.218, 18.377], [9.004, 9.552, 23.616], [7.441, 0.68, 18.406], [5.507, 2.832, 25.006], [3.762, 3.063, 21.154], [5.424, 1.826, 21.218], [0.801, 10.334, 14.19], [1.909, 6.847, 21.324], [5.501, 6.831, 23.408], [0.164, 4.07, 17.896], [0.257, 5.414, 23.89], [2.005, 4.298, 23.609], [7.256, 9.22, 25.431], [0.255, 3.976, 25.425], [7.098, 0.408, 21.585], [9.005, 8.076, 24.999], [6.631, 8.337, 18.086], [0.184, 8.108, 21.372], [7.315, 8.171, 21.497], [8.462, 5.782, 17.11], [1.668, 2.9, 19.644], [8.971, 7.017, 21.235], [3.755, 10.666, 23.907], [0.405, 0.415, 21.788], [9.008, 6.828, 23.412], [0.222, 4.309, 20.008], [7.256, 10.668, 23.909], [5.506, 4.302, 23.611], [7.256, 1.534, 25.384], [2.006, 2.83, 25.007], [0.255, 10.666, 23.907], [9.009, 4.298, 23.607], [7.258, 5.414, 23.888], [0.258, 1.533, 25.383], [3.753, 9.218, 25.427], [9.033, 1.643, 21.352], [3.756, 1.532, 25.382], [5.727, 5.59, 19.867], [3.783, 6.01, 21.681], [0.242, 5.621, 21.738], [8.978, 5.47, 19.862], [5.506, 9.556, 23.619], [7.259, 3.977, 25.421], [5.506, 1.584, 23.424], [5.504, 8.074, 24.998], [5.017, 0.558, 19.585], [7.233, 9.629, 19.89], [8.864, 2.83, 19.571], [3.755, 5.414, 23.89], [2.004, 9.552, 23.616], [7.291, 5.644, 21.794], [9.006, 1.579, 23.426], [6.113, 1.016, 16.128], [7.253, 6.779, 25.362], [3.74, 0.43, 21.739], [1.999, 1.733, 21.276], [8.794, 8.279, 19.561], [3.019, 1.141, 16.948], [3.754, 3.975, 25.423], [7.294, 4.279, 20.18], [1.704, 2.373, 17.681], [5.64, 6.984, 21.346], [2.176, 8.271, 15.185], [8.464, 9.204, 12.66], [5.776, 3.075, 19.468], [3.587, 3.488, 17.987], [8.803, 1.725, 18.069], [2.403, 1.836, 12.779], [9.187, 10.609, 20.084], [9.355, 4.383, 16.71], [5.006, 1.732, 17.732], [4.462, 2.328, 14.26], [2.12, 10.838, 19.698], [4.019, 6.502, 18.233], [3.702, 9.782, 19.941], [0.282, 2.78, 11.808], [4.073, 8.2, 13.297], [2.347, 1.178, 14.74], [7.84, 6.483, 12.869], [10.326, 7.489, 13.279], [4.566, 7.874, 15.98], [0.458, 8.705, 14.52], [7.25, 2.929, 21.618], [4.973, 7.928, 17.741], [3.73, 9.132, 18.183], [2.174, 7.362, 17.281], [9.92, 8.35, 15.821], [8.878, 7.75, 17.476], [-0.045, 1.204, 17.815], [2.487, 8.559, 20.542], [0.072, 5.137, 12.345], [3.868, 3.968, 12.936], [1.956, 5.52, 19.761], [5.432, 0.928, 14.583], [5.146, 8.688, 20.408]]}, "run_times": ["melt and quench of 2 cells with the learned potential PET-MAD, 64 runs (177 atoms): 4,263 to 6,006 s each on 4 vCPUs (AMD EPYC).", "r²SCAN relaxation, 127 runs (177 atoms): 154 to 1,325 s each on 16 vCPUs (AMD EPYC, Intel Xeon).", "HSE06 single point, 4 runs (177 atoms): 616 to 988 s each on 16 vCPUs (AMD EPYC, Intel Xeon).", "r²SCAN relaxation (177 atoms): 655 s on 16 vCPUs (Intel Xeon)."]}